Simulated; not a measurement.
{"material": "amorphous Hf₀.₈In₀.₂O₁.₉ on GaN", "family": "amorphous insulators on GaN and silicon carbide", "design": {"channel": "GaN", "host": "Hf", "guest": "In", "share": 0.2, "nitrogen": 0}, "what": "one cell of amorphous Hf₀.₈In₀.₂O₁.₉", "formula": "Hf32In8O76", "method": "Quenched from the melt with the learned potential PET-MAD, which also gave the vibrations, and relaxed with its cell in r²SCAN (our DFT code). The gap with vibrations is from one snapshot, so its difference from the gap at rest is noisy. A gap is at Γ. It passes over one filled level for every 20 anions, and up to as many empty ones that are spread over fewer than ten atoms. The optical permittivity is from r²SCAN in VASP.", "check_against_measurements": {"summary": "Barriers for holes were compared with 18 photoemission values from three groups, mostly of simple oxides on GaN. A change of insulator within one group's values was 0.63 eV off, against 1.03 eV for predicting no change, but among the metal oxides alone it was hardly better than predicting no change. Barriers for electrons failed the same check (1.6 eV off, no better than no change), and oxynitrides, the interface's own dipole and the other properties are unchecked.", "properties": {"barrier for holes": {"bar": "missed, with an error in a change of 0.63 eV, where 0.5 was allowed and predicting no change gives 1.03", "least_change_taken_as_resolved": "0.65 eV"}}, "failed": {"barrier for electrons": "an error in a change of 1.63 eV, against a bar of 0.50 and 1.60 for predicting no change"}}, "known_limit": "Against 12 measured cases on GaN and SiC, ten of this method's conduction edges were within about 0.8 eV, as often high as low. MgO's was about 3 eV too low, and that of an oxide of Al and Ti 1.5 eV too high. So a change in the barrier for electrons between insulators was no better than predicting none.", "caveats": ["By our own rule, a cell is partly crystallised if its cations' strongest Bragg peak is over half a perfect crystal's. Glassy ones have 0.15 to 0.4 of it, and some lie between.", "The hybrid's gaps of these glasses can miss those of real films by about 2 eV either way. Silica's is 9.9 eV against a measured 8.9 (Afanas'ev and Stesmans, 2000), and MgO's barriers on GaN are 2.3 eV for holes and 0.1 for electrons, against a measured 1.2 and 2.8 (Supardan and colleagues, 2019)."], "quench_ps": 14.1, "partly_crystallised": false, "density_g_cm3": 8.677, "optical_permittivity_zz": 4.151, "gap_ev": {"r2scan": 3.837, "hse06": 4.862, "dielectric_dependent_pbe0": 5.523, "dielectric_dependent_pbe0_with_vibrations": 5.238}, "cations": {"Hf": {"anions_around": 6.469, "median_bond_angstrom": 2.107}, "In": {"anions_around": 5.875, "median_bond_angstrom": 2.189}}, "largest_force_left_ev_angstrom": 0.048, "structure_from_learned_potential": {"lattice_angstrom": [[11.421, 0.0, 0.0], [0.0, 11.421, 0.0], [0.0, 0.0, 11.421]], "sites_fractional": [["O", 0.2087, 0.7958, 0.0514], ["O", 0.4111, 0.0356, 0.373], ["O", 0.9568, 0.374, 0.6775], ["O", 0.5928, 0.0962, 0.5191], ["Hf", 0.5459, 0.9315, 0.4054], ["Hf", 0.8972, 0.6935, 0.9163], ["Hf", 0.2933, 0.2888, 0.994], ["Hf", 0.9348, 0.6593, 0.2498], ["O", 0.6677, 0.9163, 0.6618], ["O", 0.7546, 0.7705, 0.8135], ["O", 0.318, 0.9172, 0.6874], ["Hf", 0.4249, 0.569, 0.8274], ["O", 0.2869, 0.663, 0.724], ["O", 0.7658, 0.5708, 0.6342], ["Hf", 0.0988, 0.8953, 0.9619], ["In", 0.4884, 0.0003, 0.684], ["Hf", 0.6662, 0.2239, 0.646], ["O", 0.9807, 0.756, 0.4144], ["O", 0.2782, 0.2075, 0.3615], ["Hf", 0.2817, 0.0669, 0.2502], ["O", 0.2715, 0.5714, 0.9141], ["Hf", 0.9208, 0.3792, 0.3212], ["O", 0.4841, 0.8614, 0.5519], ["Hf", 0.6946, 0.5358, 0.0577], ["O", 0.1857, 0.9796, 0.8491], ["O", 0.0485, 0.7657, 0.8526], ["Hf", 0.9275, 0.6291, 0.5593], ["O", 0.3914, 0.9884, 0.1277], ["O", 0.6354, 0.3666, 0.0729], ["O", 0.5714, 0.207, 0.3207], ["O", 0.4953, 0.8184, 0.2812], ["O", 0.9289, 0.2413, 0.1032], ["O", 0.1673, 0.4307, 0.7466], ["Hf", 0.5884, 0.2812, 0.9213], ["O", 0.7885, 0.2495, 0.5255], ["O", 0.0477, 0.5645, 0.9722], ["O", 0.7889, 0.7635, 0.2639], ["O", 0.0018, 0.1227, 0.8343], ["O", 0.4584, 0.1959, 0.0058], ["Hf", 0.9776, 0.0914, 0.2096], ["Hf", 0.1406, 0.4058, 0.5668], ["Hf", 0.7331, 0.1555, 0.3854], ["O", 0.5282, 0.3126, 0.5591], ["In", 0.566, 0.6639, 0.3444], ["O", 0.4404, 0.487, 0.6781], ["O", 0.2328, 0.4806, 0.4188], ["O", 0.1121, 0.2149, 0.6354], ["O", 0.5883, 0.4976, 0.418], ["Hf", 0.1028, 0.9049, 0.3981], ["O", 0.0298, 0.334, 0.4519], ["Hf", 0.5874, 0.3854, 0.2727], ["Hf", 0.0639, 0.2802, 0.8019], ["In", 0.2384, 0.6521, 0.3624], ["O", 0.8489, 0.7831, 0.5862], ["O", 0.105, 0.6391, 0.2347], ["O", 0.3395, 0.6495, 0.2131], ["O", 0.4079, 0.6455, 0.4728], ["O", 0.9461, 0.7661, 0.0817], ["Hf", 0.5943, 0.7651, 0.9286], ["Hf", 0.825, 0.8677, 0.4222], ["O", 0.9075, 0.1917, 0.3382], ["In", 0.2358, 0.3575, 0.2695], ["O", 0.8277, 0.5204, 0.9325], ["Hf", 0.2057, 0.058, 0.6951], ["O", 0.9472, 0.9269, 0.2855], ["O", 0.0577, 0.3934, 0.2097], ["O", 0.7493, 0.3351, 0.3057], ["O", 0.682, 0.353, 0.7758], ["In", 0.9762, 0.1595, 0.5239], ["O", 0.0934, 0.5807, 0.5928], ["O", 0.9056, 0.5438, 0.3972], ["O", 0.2355, 0.8875, 0.2769], ["Hf", 0.8316, 0.4528, 0.7622], ["Hf", 0.4294, 0.4683, 0.5013], ["O", 0.5322, 0.1752, 0.7679], ["O", 0.6027, 0.5569, 0.2022], ["Hf", 0.7338, 0.9752, 0.8128], ["O", 0.9029, 0.3186, 0.8946], ["O", 0.8565, 0.0266, 0.4874], ["O", 0.8601, 0.9403, 0.9356], ["O", 0.5761, 0.5769, 0.9328], ["Hf", 0.4317, 0.2012, 0.4504], ["Hf", 0.6765, 0.7418, 0.6447], ["In", 0.3868, 0.2923, 0.7173], ["Hf", 0.3404, 0.7698, 0.5998], ["Hf", 0.9749, 0.4078, 0.0395], ["Hf", 0.8867, 0.1324, 0.9673], ["O", 0.2914, 0.4256, 0.1098], ["O", 0.7779, 0.1159, 0.7303], ["O", 0.424, 0.3693, 0.3447], ["O", 0.2103, 0.7843, 0.4848], ["Hf", 0.3604, 0.813, 0.146], ["O", 0.8195, 0.0502, 0.1359], ["O", 0.7398, 0.7094, 0.0289], ["Hf", 0.1345, 0.5988, 0.7934], ["O", 0.6974, 0.1329, 0.9454], ["O", 0.8661, 0.512, 0.1628], ["O", 0.6384, 0.894, 0.0615], ["O", 0.2503, 0.2118, 0.8209], ["O", 0.9464, 0.5994, 0.7588], ["Hf", 0.8031, 0.8766, 0.123], ["O", 0.1066, 0.9987, 0.5503], ["O", 0.3071, 0.3398, 0.5597], ["O", 0.5583, 0.9428, 0.8579], ["O", 0.4316, 0.3808, 0.8832], ["In", 0.5326, 0.0341, 0.0235], ["O", 0.6652, 0.7734, 0.4597], ["O", 0.529, 0.7107, 0.7533], ["In", 0.2082, 0.5959, 0.0822], ["O", 0.2462, 0.1923, 0.1307], ["O", 0.0385, 0.0347, 0.0554], ["O", 0.1202, 0.3346, 0.9664], ["O", 0.7003, 0.9793, 0.3346], ["O", 0.4413, 0.7583, 0.0016], ["O", 0.115, 0.0673, 0.318], ["O", 0.3613, 0.124, 0.6126]]}, "structure_after_r2scan": {"lattice_angstrom": [[11.366, 0.433, -0.292], [0.433, 11.679, -0.079], [-0.292, -0.079, 11.335]], "sites_fractional": [["O", 0.1969, 0.7882, 0.0623], ["O", 0.4151, 0.0452, 0.375], ["O", 0.9006, 0.4163, 0.6264], ["O", 0.5702, 0.0856, 0.5446], ["Hf", 0.547, 0.9293, 0.4227], ["Hf", 0.8881, 0.6874, 0.9179], ["Hf", 0.3075, 0.2925, 0.0083], ["Hf", 0.9441, 0.6574, 0.2522], ["O", 0.6808, 0.9204, 0.6769], ["O", 0.7337, 0.7619, 0.8213], ["O", 0.3152, 0.9221, 0.7009], ["Hf", 0.4181, 0.5615, 0.8274], ["O", 0.2771, 0.6555, 0.7207], ["O", 0.7265, 0.5812, 0.6535], ["Hf", 0.07, 0.8917, 0.9704], ["In", 0.4807, 0.0063, 0.6874], ["Hf", 0.6752, 0.1952, 0.6421], ["O", 0.0003, 0.7759, 0.3832], ["O", 0.2655, 0.2162, 0.3763], ["Hf", 0.2707, 0.078, 0.263], ["O", 0.2693, 0.5763, 0.9173], ["Hf", 0.9155, 0.3876, 0.3082], ["O", 0.4924, 0.8542, 0.5696], ["Hf", 0.6902, 0.5357, 0.0677], ["O", 0.161, 0.9645, 0.8571], ["O", 0.0432, 0.7539, 0.86], ["Hf", 0.9039, 0.5846, 0.573], ["O", 0.3563, 0.9935, 0.1298], ["O", 0.6292, 0.3694, 0.0768], ["O", 0.5832, 0.2041, 0.3224], ["O", 0.4937, 0.8304, 0.2867], ["O", 0.9037, 0.2577, 0.067], ["O", 0.1765, 0.4343, 0.7411], ["Hf", 0.5989, 0.2605, 0.9349], ["O", 0.8029, 0.1865, 0.5211], ["O", 0.049, 0.5558, 0.9704], ["O", 0.8039, 0.785, 0.2668], ["O", 0.0271, 0.1436, 0.7768], ["O", 0.4702, 0.1807, 0.0105], ["Hf", 0.9629, 0.1039, 0.1683], ["Hf", 0.155, 0.4129, 0.5551], ["Hf", 0.7514, 0.1451, 0.3484], ["O", 0.5518, 0.3063, 0.5588], ["In", 0.5405, 0.6632, 0.3463], ["O", 0.4568, 0.4774, 0.6855], ["O", 0.2467, 0.4916, 0.4269], ["O", 0.1216, 0.2496, 0.6212], ["O", 0.5821, 0.4951, 0.4165], ["Hf", 0.0996, 0.9193, 0.4062], ["O", 0.0391, 0.3519, 0.4369], ["Hf", 0.5817, 0.3831, 0.2728], ["Hf", 0.0972, 0.2967, 0.7953], ["In", 0.2357, 0.6637, 0.378], ["O", 0.8468, 0.7545, 0.5825], ["O", 0.115, 0.6135, 0.2423], ["O", 0.3485, 0.6592, 0.2344], ["O", 0.4111, 0.6471, 0.4909], ["O", 0.9387, 0.7258, 0.0895], ["Hf", 0.5839, 0.7616, 0.9272], ["Hf", 0.8315, 0.8507, 0.4329], ["O", 0.92, 0.2047, 0.3199], ["In", 0.2356, 0.365, 0.2738], ["O", 0.8163, 0.5156, 0.9368], ["Hf", 0.1946, 0.0593, 0.7169], ["O", 0.9893, 0.928, 0.1476], ["O", 0.0572, 0.382, 0.2003], ["O", 0.748, 0.3396, 0.312], ["O", 0.7022, 0.3218, 0.7889], ["In", 0.9979, 0.1718, 0.5006], ["O", 0.0795, 0.5784, 0.5949], ["O", 0.8997, 0.5515, 0.3923], ["O", 0.2401, 0.8965, 0.2947], ["Hf", 0.803, 0.4555, 0.7612], ["Hf", 0.4402, 0.4669, 0.509], ["O", 0.5472, 0.1705, 0.7733], ["O", 0.6001, 0.5561, 0.2096], ["Hf", 0.7269, 0.9646, 0.8457], ["O", 0.9336, 0.3406, 0.8583], ["O", 0.9273, 0.9883, 0.4305], ["O", 0.8732, 0.8858, 0.9389], ["O", 0.5576, 0.5859, 0.943], ["Hf", 0.4325, 0.2037, 0.4599], ["Hf", 0.6606, 0.7528, 0.6429], ["In", 0.392, 0.2827, 0.7272], ["Hf", 0.3479, 0.7706, 0.6247], ["Hf", 0.9774, 0.4121, 0.0332], ["Hf", 0.8914, 0.1727, 0.8932], ["O", 0.3051, 0.4304, 0.1203], ["O", 0.7978, 0.0922, 0.7556], ["O", 0.4244, 0.3603, 0.3517], ["O", 0.2125, 0.7973, 0.501], ["Hf", 0.3432, 0.8214, 0.1646], ["O", 0.8016, 0.0518, 0.1944], ["O", 0.7238, 0.7048, 0.0404], ["Hf", 0.1251, 0.604, 0.7931], ["O", 0.7229, 0.1295, 0.9525], ["O", 0.8643, 0.5075, 0.1642], ["O", 0.6636, 0.9202, 0.0259], ["O", 0.2604, 0.2034, 0.8322], ["O", 0.9355, 0.5879, 0.7677], ["Hf", 0.8199, 0.8784, 0.1196], ["O", 0.1195, 0.0249, 0.5521], ["O", 0.327, 0.3418, 0.5631], ["O", 0.5404, 0.9406, 0.8511], ["O", 0.4316, 0.3734, 0.8898], ["In", 0.4912, 0.0027, 0.0213], ["O", 0.6599, 0.7677, 0.4558], ["O", 0.5042, 0.7127, 0.7548], ["In", 0.2106, 0.5978, 0.0866], ["O", 0.261, 0.2064, 0.144], ["O", 0.9976, 0.069, 0.9925], ["O", 0.1335, 0.3338, 0.9714], ["O", 0.7027, 0.98, 0.3855], ["O", 0.4518, 0.8088, 0.0259], ["O", 0.0986, 0.0695, 0.2939], ["O", 0.3518, 0.1298, 0.623]]}, "run_times": ["r²SCAN and HSE06 on the channel's crystal in our DFT code (4 atoms): 11 s on 16 vCPUs (Intel Xeon).", "melt, quench and vibrations of the glass with PET-MAD, 6 runs (116 atoms): 917 to 993 s each on 4 vCPUs (Intel Xeon).", "r²SCAN relaxation of the glass in our DFT code, 6 runs (116 atoms): 308 to 1,742 s each on 16 vCPUs (AMD EPYC, Intel Xeon).", "levels of the glass in our DFT code, once with HSE06 and twice with dielectric-dependent PBE0, 6 runs (116 atoms): 641 to 808 s each on 16 vCPUs (AMD EPYC).", "melt and quench of the insulator on the channel with PET-MAD, 10 runs (293 atoms): 1,202 to 4,118 s each on 16 vCPUs (AMD EPYC).", "r²SCAN relaxation of the stack in our DFT code, 10 runs (383 atoms): 450 to 1,464 s each on 16 vCPUs (AMD EPYC, Intel Xeon)."]}